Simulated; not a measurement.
{"material": "amorphous Si₇₇K₂₃ oxide", "family": "silicate glasses and oxynitrides", "design": {"base": "Si", "second": "K", "second_percent": 23, "third": null, "third_percent": 0, "fourth": null, "fourth_percent": 0, "nitrogen": 0}, "nominal_atomic_percent": {"K": 8.66, "O": 62.34, "Si": 29.0}, "method": "One cell of this glass, which learned potentials quenched from the melt and DFT then relaxed. One cell's values scatter about the glass's. Springs kept the hot anions from pairing. So fast a quench leaves more disorder than a real glass has, and the composition may really crystallise or unmix. VASP then calculated the cells in r²SCAN+rVV10 at one k-point, without spin. A cell counts as relaxed if no force is over 0.15 eV/Å. A learned potential proposes how the ions follow a strain or a field, and directions in which it slides are pinned. That can leave one cell's modulus a fifth too high. The moduli are Voigt's averages, an upper bound. Neighbours are counted within 1.32 times the cation's usual distance to its three nearest anions, and their means are over the cations. The mean bond length averages each kind of bond's median. The formation energy is from the elements' crystals and molecules, whose runs had their own cutoff and k-meshes, with no correction. The electrons' responses are plain r²SCAN's. The spectrum is of independent electrons on a finer mesh, with the empty bands raised by HSE06's shift. Tauc's line is fitted where α is 30,000 to 200,000 per cm, and no gap is given where it ends well below the cells' lowest transitions. The index is at 633 nm, from ε∞ in a finite field, with that spectrum's dispersion.", "check_against_measurements": {"summary": "Against measurements on dense films and bulk glasses of oxides and oxynitrides, this method's mean error, and its root-mean-square error in a change, were: density 1% low and 5% (45 cases); Young's modulus 18% low and 21% (29 cases); index 1% high and 3% (34 cases); dielectric constant κ 3% low and 37% (76 cases); Tauc gap 13% low and 23% (31 cases, and 1 with no value). Over amorphous materials of all sorts, they were 1% high and 2% for 50 bond lengths, and 1% high and 13% for 53 coordination numbers. No formation energy or thermal conductivity was compared.", "properties": {"density": {"bar": "met", "least_change_taken_as_resolved": "12%"}, "Young's modulus": {"bar": "missed, with an error in a change of 21% (23% among films), against a bar of 11% and 64% for predicting no change", "least_change_taken_as_resolved": "26%"}, "refractive index": {"bar": "missed, with an error in a change of 4.1% among films, against a bar of 3.5% and 19% for predicting no change", "least_change_taken_as_resolved": "7%"}, "dielectric constant κ": {"bar": "missed, with an error in a change of 37% (45% among films), against a bar of 15% and 90% for predicting no change", "least_change_taken_as_resolved": "57%"}, "Tauc gap": {"bar": "missed, with an error in a change of 23%, against a bar of 9% and 39% for predicting no change", "least_change_taken_as_resolved": "26%"}, "mean bond length": {"bar": "missed, with an error in a change of 2.7% among films, against a bar of 2% and 22% for predicting no change", "least_change_taken_as_resolved": "4%"}, "mean coordination number": {"bar": "missed, with an error in a change of 13% (15% among films), against a bar of 10% and 69% for predicting no change", "least_change_taken_as_resolved": "17%"}}}, "atoms_in_the_cell": {"K": 8, "O": 62, "Si": 29}, "density_g_per_cm3": 2.284, "youngs_modulus_gpa": 50.334, "mean_coordination": 4.622, "mean_bond_length_angstrom": 2.051, "formation_energy_ev_per_atom": -2.896, "static_dielectric_constant": 5.038, "refractive_index": 1.478, "tauc_gap_ev": 6.558, "bulk_modulus_gpa": 29.915, "shear_modulus_gpa": 20.636, "electronic_dielectric_constant": 2.159, "hse06_gap_between_levels_at_gamma_ev": 5.436, "failures": [], "structure_from_the_learned_potential": {"cubic_cell_side_angstrom": 11.565, "positions_angstrom": {"K": [[1.483, 8.011, 5.493], [5.636, 7.59, 2.018], [4.354, 1.617, 9.324], [10.359, 6.861, 8.294], [5.858, 8.104, 7.782], [10.929, 10.179, 10.872], [1.648, 9.261, 2.456], [9.599, 9.45, 6.316]], "O": [[9.554, 2.786, 11.312], [5.653, 10.294, 0.904], [5.928, 8.298, 10.847], [3.474, 5.82, 0.037], [7.979, 7.669, 9.277], [11.134, 5.291, 0.701], [3.253, 10.704, 5.176], [3.754, 5.648, 7.753], [2.449, 4.342, 5.908], [9.698, 5.131, 3.894], [5.873, 5.793, 4.209], [9.587, 0.808, 1.54], [11.296, 2.822, 1.656], [6.555, 3.356, 11.361], [7.541, 4.019, 4.781], [0.042, 0.33, 8.577], [9.495, 2.463, 4.748], [4.256, 10.307, 10.184], [5.86, 10.159, 5.206], [1.74, 10.032, 9.221], [7.01, 10.611, 7.499], [6.233, 5.369, 6.796], [4.46, 3.531, 4.386], [4.764, 11.332, 3.142], [10.636, 7.678, 1.729], [4.934, 0.521, 6.656], [2.455, 0.188, 7.505], [8.472, 7.431, 3.088], [9.844, 0.649, 6.587], [6.07, 3.742, 2.377], [1.429, 5.919, 10.011], [6.895, 10.62, 10.163], [0.498, 9.94, 6.834], [1.777, 3.942, 8.427], [9.832, 2.253, 8.698], [9.269, 9.823, 2.036], [4.579, 3.294, 7.009], [8.171, 7.966, 0.528], [1.136, 6.273, 7.22], [4.074, 5.386, 2.497], [8.136, 6.53, 5.471], [7.304, 11.508, 2.556], [4.069, 8.752, 3.642], [1.847, 4.382, 1.745], [8.784, 3.19, 2.365], [9.08, 11.304, 8.934], [5.615, 1.355, 1.172], [10.518, 7.574, 4.862], [1.105, 3.489, 11.015], [9.408, 11.496, 4.087], [10.848, 4.43, 9.485], [2.955, 1.768, 5.508], [2.053, 10.217, 0.245], [3.001, 8.09, 10.356], [6.876, 1.376, 8.81], [10.779, 7.548, 10.683], [8.268, 4.233, 9.539], [6.909, 5.928, 11.047], [4.082, 3.388, 0.733], [1.366, 7.192, 0.704], [7.413, 0.807, 5.545], [5.649, 4.454, 9.179]], "Si": [[4.489, 10.124, 4.241], [7.424, 11.495, 8.891], [0.899, 4.424, 9.692], [6.321, 11.36, 6.224], [5.059, 4.686, 7.703], [0.527, 4.007, 0.901], [6.972, 5.429, 5.363], [11.309, 6.924, 0.435], [3.321, 4.738, 1.218], [3.578, 3.227, 5.697], [2.325, 6.812, 11.011], [10.108, 0.762, 8.193], [8.891, 11.298, 2.551], [5.663, 9.895, 10.891], [9.761, 2.413, 1.314], [5.811, 11.519, 1.945], [2.706, 9.721, 10.487], [9.008, 1.01, 5.259], [5.14, 4.588, 3.408], [9.115, 8.208, 1.813], [9.353, 6.707, 4.322], [3.365, 0.375, 6.205], [5.621, 2.951, 1.032], [2.188, 5.15, 7.324], [6.858, 4.516, 10.268], [8.902, 3.726, 3.913], [9.619, 3.4, 9.794], [7.387, 7.482, 10.704], [1.15, 10.824, 7.937]]}}, "structure_relaxed_by_dft": {"cubic_cell_side_angstrom": 11.55, "positions_angstrom": {"K": [[1.479, 8.008, 5.454], [5.644, 7.567, 2.012], [4.345, 1.628, 9.342], [10.329, 6.842, 8.256], [5.732, 8.122, 7.857], [10.916, 10.17, 10.866], [1.648, 9.244, 2.462], [9.562, 9.421, 6.322]], "O": [[9.536, 2.78, 11.287], [5.62, 10.285, 0.915], [5.911, 8.285, 10.844], [3.49, 5.833, 0.047], [7.94, 7.65, 9.245], [11.12, 5.279, 0.682], [3.251, 10.673, 5.184], [3.745, 5.643, 7.742], [2.45, 4.35, 5.878], [9.694, 5.123, 3.885], [5.88, 5.802, 4.213], [9.564, 0.799, 1.53], [11.282, 2.813, 1.646], [6.562, 3.339, 11.344], [7.536, 4.011, 4.783], [0.045, 0.322, 8.582], [9.493, 2.458, 4.743], [4.258, 10.294, 10.158], [5.857, 10.145, 5.207], [1.757, 10.001, 9.181], [6.99, 10.603, 7.509], [6.226, 5.361, 6.797], [4.481, 3.524, 4.385], [4.743, 11.322, 3.155], [10.62, 7.66, 1.711], [4.924, 0.525, 6.654], [2.44, 0.202, 7.491], [8.454, 7.403, 3.077], [9.834, 0.631, 6.582], [6.083, 3.767, 2.369], [1.447, 5.896, 9.993], [6.894, 10.609, 10.174], [0.481, 9.931, 6.814], [1.772, 3.931, 8.39], [9.817, 2.248, 8.678], [9.249, 9.801, 2.031], [4.561, 3.284, 7.006], [8.156, 7.955, 0.518], [1.131, 6.283, 7.206], [4.066, 5.387, 2.514], [8.148, 6.519, 5.477], [7.285, 11.48, 2.564], [4.078, 8.723, 3.64], [1.845, 4.392, 1.736], [8.767, 3.181, 2.358], [9.068, 11.284, 8.936], [5.61, 1.362, 1.187], [10.518, 7.579, 4.832], [1.109, 3.471, 10.989], [9.393, 11.474, 4.083], [10.836, 4.425, 9.463], [2.949, 1.766, 5.482], [2.055, 10.19, 0.235], [3.009, 8.076, 10.316], [6.869, 1.385, 8.821], [10.763, 7.543, 10.649], [8.255, 4.238, 9.512], [6.894, 5.915, 11.042], [4.088, 3.397, 0.732], [1.365, 7.188, 0.686], [7.405, 0.814, 5.547], [5.628, 4.444, 9.177]], "Si": [[4.487, 10.1, 4.243], [7.414, 11.483, 8.896], [0.902, 4.41, 9.665], [6.314, 11.35, 6.224], [5.049, 4.676, 7.698], [0.533, 3.995, 0.891], [6.976, 5.425, 5.368], [11.295, 6.91, 0.416], [3.326, 4.744, 1.224], [3.576, 3.225, 5.68], [2.336, 6.803, 10.986], [10.097, 0.754, 8.186], [8.873, 11.276, 2.549], [5.655, 9.884, 10.889], [9.746, 2.406, 1.305], [5.792, 11.51, 1.957], [2.709, 9.703, 10.455], [9.002, 1.007, 5.255], [5.149, 4.595, 3.411], [9.099, 8.187, 1.806], [9.351, 6.697, 4.312], [3.358, 0.377, 6.194], [5.626, 2.957, 1.036], [2.181, 5.153, 7.298], [6.848, 4.505, 10.256], [8.893, 3.718, 3.906], [9.602, 3.398, 9.772], [7.369, 7.466, 10.685], [1.145, 10.809, 7.919]]}}, "run_times": ["melt and quench on the learned potential PET-MAD-S 1.6 (with VASP's single points, to correct its pressure), 6 runs (99 to 102 atoms): 3,376 to 7,270 s each on 4 vCPUs (AMD EPYC, Intel Xeon).", "r²SCAN+rVV10 relaxation in VASP, 6 runs (99 to 102 atoms): 261 to 1,187 s each on 16 vCPUs (AMD EPYC, Intel Xeon).", "r²SCAN response to a field in VASP, 4 runs (99 to 102 atoms): 767 to 3,184 s each on 16 vCPUs (AMD EPYC, Intel Xeon).", "r²SCAN+rVV10 force constants in VASP, 4 runs (99 to 102 atoms): 482 to 927 s each on 16 vCPUs (AMD EPYC, Intel Xeon).", "r²SCAN+rVV10 elastic constants in VASP, 6 runs (99 to 102 atoms): 742 to 1,034 s each on 16 vCPUs (AMD EPYC, Intel Xeon).", "HSE06 levels in VASP, 4 runs (99 to 102 atoms): 135 to 214 s each on 16 vCPUs (AMD EPYC, Intel Xeon).", "r²SCAN optical spectrum in VASP, 4 runs (99 to 102 atoms): 458 to 575 s each on 16 vCPUs (AMD EPYC, Intel Xeon).", "r²SCAN response to a field in VASP (again, by damped steps, as the Born charges had missed their sum rule) (102 atoms): 1,665 s on 16 vCPUs (Intel Xeon)."]}